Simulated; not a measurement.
{"formula": "Ca3InP3", "space_group": "Pnma", "property": "point defect", "of": {"defect": "P vacancy", "site": ["P", "4c", 0.2526, 0.25, 0.6287]}, "method": {"name": "HSE06 supercell at one k-point, with the atoms held where r²SCAN left them after a search in PBEsol, and corrected for its size", "program": "VASP 6.6.1, with our DFT code for the band gap and the permittivities, and pydefect 0.10.1 for the correction", "known_error": "Seven anion vacancies' levels were 0.5 eV from measured ones on average."}, "notes": ["Only the nearest neighbours are listed, so longer bonds may be left out.", "A shallow level's depth isn't the hybrid's own, since the model takes its mass and permittivity from the study in r²SCAN.", "The remaining notes are on the crystal's structure and ground state.", "The gap in r²SCAN is typically 20 to 30% too narrow, by our tests."], "caution": "Some of these results are doubtful; see the notes after them.", "values": {"host_band_gap_eV": 1.68, "stable_charges": [3, 1, 0], "further_charges_may_be_stable": true, "transition_levels": [{"charges": "+3/+1", "above_valence_band_eV": 0.2, "below_conduction_band_eV": 1.47}, {"charges": "+1/0", "above_valence_band_eV": 1.66, "below_conduction_band_eV": 0.01, "kind": "shallow donor"}]}, "structure": {"cell": {"a": 12.064, "b": 4.145, "c": 13.512}, "sites": [["Ca", "4c", 0.0665, 0.25, 0.1016], ["Ca", "4c", 0.2698, 0.25, 0.2896], ["Ca", "4c", 0.3471, 0.25, 0.0053], ["In", "4c", 0.0508, 0.25, 0.7], ["P", "4c", 0.0511, 0.25, 0.367], ["P", "4c", 0.1028, 0.25, 0.8865], ["P", "4c", 0.2526, 0.25, 0.6287]], "relaxed_in": "r²SCAN", "starting_structure": "a calculated one from the Materials Project"}, "ground_state": {"method": "r²SCAN", "program": "our DFT code", "energy_above_hull_meV_per_atom": 0, "magnetic_order": "none"}, "notes_on_the_results": {"notes": ["Charges from +3 to −1 were calculated, in a supercell of 84 atoms whose images lie 12.1 Å apart. There, at one mean-value k-point, away from Γ, VASP relaxed 13 defect structures with PBEsol, and then, with r²SCAN, the best at each charge that the defect held. A relaxation stops, often at its first step in the second functional, once it is predicted to gain under 4 meV more in the first or 8 meV in the second, and that gain is counted. One that runs out of steps may have up to 50 meV left. The size correction (after Kumagai and Oba) uses a static permittivity of 16 to 22 by axis. Of three sites it is on the one that is lowest at a charge of +3, by 0.49 and 0.80 eV in PBEsol. Its other charges were started only there, and on another site its levels may differ.", "VASP then ran HSE06 on five of the defect's structures and on the perfect cell, with the atoms held. Those are the states that were stable in r²SCAN or might become so, and the hybrid hasn't tested any other charge. The valence-band top is the perfect cell's highest level, moved by r²SCAN's step from its k-point to the true top, and the gap of 1.7 eV is HSE06's by our DFT code.", "As the Fermi level rises through the gap, the defect's charge seems to go from +3 to +1, then 0. (+3/+1) lies 0.20 eV above the valence-band top and 1.47 eV below the conduction-band bottom. It takes more than one electron at once (negative U), and there the charge +2 lies 0.14 eV higher. (+1/0) is shallow: no deeper state of its electron was found, and a hydrogen-like model with a calculated band mass of 0.35 free-electron masses binds it by roughly 0.015 eV. No negative state was found to be stable in the gap (though the crossing (+1/−1) lies only 0.18 eV inside the conduction band).", "Counting from the valence-band top, the study from r²SCAN's energies, in the same gap, has (+3/+1) at 0.15 eV; (+1/0) at 1.63 eV.", "At a charge of +3, one In atom nearby moves 1.1 Å away from the site, and then has 4 P at 2.52 to 2.96 Å. At a charge of +1, its nearest In (at first 2.62 Å away) moves about 0.45 Å inwards, and its 6 nearest Ca (at first 2.92 to 3.03 Å away) move about 0.15 Å outwards.", "That near the valence-band top, and at so high a charge, (+3/+1) may not lie in the gap at all, given the error of the correction for the cell's size. No search was made for a distortion that traps its electron on the host's atoms, and one so light is taken to stay free.", "The study in r²SCAN has these doubts, which the hybrid hasn't tested. With the Fermi level at the conduction-band bottom, In on P's site and a distant vacancy of In together cost 1.3 eV less, so there this vacancy may turn into such a pair. A separate search, for the crystal's doping limits or its neutral vacancies, which our DFT code relaxed from a learned potential's guesses, found this defect lower, with a formation energy at the valence-band top of 1.23 eV at a charge of 0, 2.34 eV at −1, 4.20 eV at −2 and 6.29 eV at −3, though perhaps on another site. So a stable charge or a level may be missing or wrong here."]}, "run_times": {"this_property": ["Our DFT code, r²SCAN single point (28 atoms, 20 k-points): 23 s on 4 vCPUs (Intel Xeon 6975P-C).", "Our DFT code, HSE06 single point with band energies (28 atoms, 12 k-points, bands at 1 k-point): 2.0 min on 32 vCPUs (Intel Xeon).", "Our DFT code, r²SCAN single point with band energies (28 atoms, 32 k-points, bands at 4 k-points): 13 s on 16 vCPUs (Intel Xeon).", "Our DFT code, r²SCAN DFPT Γ-point phonons, permittivity and Born charges with their ground state (28 atoms, 40 k-points, 176-point k-mesh for the density and further k-points of its own for the field's response): 7.5 min on 16 vCPUs (AMD EPYC).", "pydefect, finite-size charge corrections, 19 runs: 1 to 2 s each on 4 vCPUs, summing to 37 s.", "Its runs, timed or not, include those on the perfect crystal, and the semilocal search for the defect's structures."]}}